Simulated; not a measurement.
{"molecule": "Co(MeCp)(chd)", "what": "How (1,3-cyclohexadiene)(methylcyclopentadienyl)cobalt ionises, takes up an electron and breaks into ions, in the gas", "formula": "C12H15Co", "ligands": {"MeCp": "methylcyclopentadienyl", "chd": "1,3-cyclohexadiene"}, "about": "Each species is calculated as one molecule in vacuum, in its lowest form found. Molecules are chosen to fill series, and some have never been made.", "series": ["The ions of Co(chd)X, in the gas", "The ions of Co(MeCp)L (L neutral), in the gas", "Ions by the loss of X from Co(chd)X, in the gas", "Ions by the loss of MeCp from Co(MeCp)L (L neutral), in the gas", "Ions by the loss of chd from Co(chd)X, in the gas", "Ions by the loss of L from Co(MeCp)L (L neutral), in the gas"], "method": {"program": "PySCF 2.15.1, with density fitting. Our own code converges most of its orbitals, by direct minimisation, moves the atoms, and does some of its sums in a faster order.", "structures": "Relaxed in ωB97X-D3(BJ) and def2-TZVP (def2-SVP on C and H past 12 atoms), with core potentials beyond Kr, and with diffuse s and p functions for an anion. Differences of its forces gave the harmonic vibrations. Hirshfeld's charges and spins rest on spherical, spin-restricted Hartree–Fock atoms in their ground configurations, with fractional fillings.", "search": "A neutral's shapes, conformers and spins were searched with the learned potential OrbMol-v2, and then with DFT. Each ion was relaxed in its likely spins, first in def2-SVP, from the neutral's structure, from forms that the potential proposed and, with up to 8 atoms, from stretched and bent ones. It's the lowest form that any start reached, even if its bonds changed. Other isomers weren't searched for, and may lie lower.", "energies": "Differences of single points on those structures, with all electrons and scalar relativity (X2C), in x2c-TZVPPall with diffuse s, p and d functions (on H, x2c-TZVPall with a diffuse s). Each electronic state is the lowest found in ωB97X-D3(BJ), and the other methods start from it. Open shells are unrestricted, and so is a singlet where that was found to lower it. The main method is ωB97M-V, whose VV10 term is added after convergence, and B2GP-PLYP is a double hybrid. Each species has the spin that is lowest in ωB97M-V, unless all three other functionals put another lower. PBE0, and r²SCAN more so, tend to spread a hole or an extra electron too widely, which makes such ions too stable. An anion counts only if it holds its electron, in ωB97M-V and at its own structure, since the energy of one that doesn't depends on the basis.", "shared_terms": "Every method's value includes the same spin–orbit shift, from two-component X2C with Boettger's screening, in a split-valence basis, with 30% exact and 70% non-collinear Slater exchange, whose spin part is scaled where a transition metal's spin would otherwise change. In tests that scaling itself lowered a state by up to 0.14 eV (2% of an ionisation energy), and which states had it isn't recorded. The shift can also miss much of a degenerate level's lowering, which matters most in small radicals of heavy metals. Adiabatic values and thresholds are for 0 K, with the same unscaled zero-point energies. Vertical ones have none. An affinity is positive where the anion lies below the neutral.", "neutrals_whose_search_was_refined_in_PBE0-D3(BJ)_in_dft": ["Co(MeCp)(chd)", "Co(chd)", "MeCp", "Co(MeCp)", "chd"]}, "checks_against_measurements": ["On 24 measured vertical ionisation energies of transition metals' compounds (d⁰ and d¹⁰ halides and oxides, metallocenes and two carbonyls), ωB97M-V is off by a mean of 0.22 eV (2.3%), which passes the limit of 5% that was set beforehand, as do its trends. It had no case like this one, so this counts as unchecked.", "On 23 measured adiabatic ionisation energies of transition metals' compounds (small oxides, carbonyls, Cp compounds and three monofluorides), ωB97M-V is off by a mean of 0.22 eV (2.9%), which passes the limit of 5% that was set beforehand, as do its trends. It had no case like this one, so this counts as unchecked.", "On 36 measured adiabatic electron affinities of transition metals' compounds (mostly oxides and carbonyls, with only two halides), ωB97M-V is off by a mean of 0.20 eV (9.8%), which passes the limit of 12% that was set beforehand, as do its trends. It had no case like this one, so this counts as unchecked.", "On 14 measured vertical detachment energies (two thirds of them of metal halides' closed-shell anions), ωB97M-V is off by a mean of 0.13 eV (2.7%), but that is too few to judge. It gave no value for 1 more. Its mean signed error is -2.0%, and its largest is 0.22 eV. Its differences between related molecules are 17% off, and 5 of the 5 that are clearly not zero have the right sign. The other methods' mean errors are PBE0-D3(BJ) 11.1% on 14, r²SCAN-D4 15.0% on 14, B2GP-PLYP-D3(BJ) 5.4% on 14, CCSD(T) 1.2% on 14.", "On 16 measured thresholds of dissociative ionisation (of halomethanes, three hydrides and three carbonyls), ωB97M-V is off by a mean of 0.25 eV (2.1%), which passes the limit of 3% that was set beforehand, as do its trends. It had no case like this one, so this counts as unchecked.", "Vertical affinities and the other thresholds have no check of their own."], "check_of_the_search": "120 of these molecules, of up to 25 atoms, were drawn at random and calculated again from other starts, with twice the search. Of 63 main-group ones, 59 kept their ionisation energies and adiabatic affinity within 0.05 eV (about 0.5% of an ionisation energy), and in 1 a value changed by over 0.2 eV or only one search found the ion. Of 57 with a transition metal, 54 kept their ionisation energies and adiabatic affinity within 0.05 eV (about 0.5% of an ionisation energy), and in none a value changed by over 0.2 eV or only one search found the ion.", "check_in_a_second_code": "Psi4 1.11 repeated ωB97M-V's single points for 56 small molecules drawn at random, from its own first guess and with no search for the electronic state. Of 99 adiabatic ionisation energies and affinities, 88 agree within 0.02 eV (about 0.2% of an ionisation energy, or 1% of an affinity), and 9 differ by over 0.1 eV. In 8 of those Psi4's total energies are the higher, as they would be if it stopped in a higher state. The median difference is 0.3 meV. ", "doubts": ["Some of these results are doubtful; see the notes after them."], "ionisation": {"vertical_ionisation_energy": {"eV": {"ωB97M-V": 6.6, "PBE0-D3(BJ)": 6.47, "r²SCAN-D4": 6.58, "B2GP-PLYP-D3(BJ)": 7.95}, "agreement": "They agree on its sign, and span 1.48 eV (22% of ωB97M-V's).", "of_which_eV": {"spin–orbit": 0.0}}, "adiabatic_ionisation_energy": {"eV": {"ωB97M-V": 6.15, "PBE0-D3(BJ)": 6.1, "r²SCAN-D4": 6.22, "B2GP-PLYP-D3(BJ)": 6.92}, "agreement": "They agree on its sign, and span 0.82 eV (13% of ωB97M-V's).", "of_which_eV": {"zero-point": 0.01, "spin–orbit": 0.0}}, "the_ion's_relaxation_from_the_neutral's_structure_in_ωB97M-V_eV": -0.46, "the_orbital_that_is_emptied_in_ωB97M-V": {"percent_on": {"Co 3d": 84, "C 2p": 11}, "rms_radius_Å": 1.1, "without_that_electron_it_is_a": "doublet"}}, "attachment": {"adiabatic_electron_affinity": {"eV": {"ωB97M-V": 0.07, "PBE0-D3(BJ)": 0.03, "r²SCAN-D4": -0.13, "B2GP-PLYP-D3(BJ)": -1.08}, "agreement": "They disagree on its sign, and span 1.15 eV (1643% of ωB97M-V's).", "of_which_eV": {"zero-point": 0.2, "spin–orbit": 0.0}}, "anion's_vertical_detachment_energy": {"eV": {"ωB97M-V": 0.38, "PBE0-D3(BJ)": 0.38, "r²SCAN-D4": 0.24, "B2GP-PLYP-D3(BJ)": -0.39}, "agreement": "They disagree on its sign, and span 0.77 eV (203% of ωB97M-V's).", "of_which_eV": {"spin–orbit": 0.0}}, "the_extra_electron's_orbital_in_the_relaxed_anion_in_ωB97M-V": {"percent_on": {"Co 3d": 62, "C 2p": 34}, "rms_radius_Å": 1.7, "without_that_electron_it_is_a": "singlet"}, "notes": ["At the neutral's structure, Co(MeCp)(chd)⁻ isn't bound in these calculations, so no vertical affinity is given."]}, "breaking": {"a_threshold_is": "The least energy that an electron has to bring, for two parts at rest in their lowest forms. An ion can appear later than that, since no barrier or rate of breaking is calculated, and attachment happens only at the molecule's resonances, which aren't calculated either. A negative threshold means that the step gives out energy. To break a bond into neutrals or an ion pair, an electron usually has to excite the molecule first, which can take several eV more than the energy given. Only the breaks that are listed were calculated, and another, such as one within a ligand or the loss of H2 or HX, may need less.", "breaks": [{"parts": [{"species": "Co(chd)", "name": "(1,3-cyclohexadiene)cobalt", "spins": {"Co(chd)": "quartet", "Co(chd)⁺": "triplet", "Co(chd)⁻": "quintet"}, "in_ωB97M-V_eV": {"adiabatic ionisation energy": 5.52, "adiabatic electron affinity": 0.49}}, {"species": "MeCp", "name": "methylcyclopentadienyl radical", "spins": {"MeCp": "doublet", "MeCp⁺": "triplet", "MeCp⁻": "singlet"}, "in_ωB97M-V_eV": {"adiabatic ionisation energy": 8.0, "adiabatic electron affinity": 1.6}}], "thresholds": [{"bond dissociation energy at 0 K": "Co(MeCp)(chd) → Co(chd) + MeCp", "eV": {"ωB97M-V": 4.18, "PBE0-D3(BJ)": 3.96, "r²SCAN-D4": 4.49, "B2GP-PLYP-D3(BJ)": 5.94}, "agreement": "They agree on its sign, and span 1.98 eV (47% of ωB97M-V's).", "of_which_eV": {"zero-point": -0.22, "spin–orbit": 0.0}}, {"dissociative ionisation": "e⁻ + Co(MeCp)(chd) → Co(chd)⁺ + MeCp + 2 e⁻", "eV": {"ωB97M-V": 9.7, "PBE0-D3(BJ)": 9.77, "r²SCAN-D4": 10.51, "B2GP-PLYP-D3(BJ)": 11.09}, "agreement": "They agree on its sign, and span 1.39 eV (14% of ωB97M-V's).", "of_which_eV": {"zero-point": -0.21, "spin–orbit": 0.0}, "dissociation_energy_of_Co(MeCp)(chd)⁺_into_these_in_ωB97M-V_eV": 3.55}, {"dissociative ionisation": "e⁻ + Co(MeCp)(chd) → Co(chd) + MeCp⁺ + 2 e⁻", "eV": {"ωB97M-V": 12.18, "PBE0-D3(BJ)": 11.87, "r²SCAN-D4": 12.33, "B2GP-PLYP-D3(BJ)": 13.82}, "agreement": "They agree on its sign, and span 1.95 eV (16% of ωB97M-V's).", "of_which_eV": {"zero-point": -0.19, "spin–orbit": 0.0}, "dissociation_energy_of_Co(MeCp)(chd)⁺_into_these_in_ωB97M-V_eV": 6.02}, {"dissociative attachment": "e⁻ + Co(MeCp)(chd) → Co(chd)⁻ + MeCp", "eV": {"ωB97M-V": 3.68, "PBE0-D3(BJ)": 3.45, "r²SCAN-D4": 3.98, "B2GP-PLYP-D3(BJ)": 5.29}, "agreement": "They agree on its sign, and span 1.84 eV (50% of ωB97M-V's).", "of_which_eV": {"zero-point": -0.28, "spin–orbit": 0.0}, "dissociation_energy_of_Co(MeCp)(chd)⁻_into_these_in_ωB97M-V_eV": 3.76}, {"dissociative attachment": "e⁻ + Co(MeCp)(chd) → Co(chd) + MeCp⁻", "eV": {"ωB97M-V": 2.57, "PBE0-D3(BJ)": 2.42, "r²SCAN-D4": 2.99, "B2GP-PLYP-D3(BJ)": 4.29}, "agreement": "They agree on its sign, and span 1.87 eV (73% of ωB97M-V's).", "of_which_eV": {"zero-point": -0.24, "spin–orbit": 0.0}, "dissociation_energy_of_Co(MeCp)(chd)⁻_into_these_in_ωB97M-V_eV": 2.65}, {"ion pair": "e⁻ + Co(MeCp)(chd) → Co(chd)⁺ + MeCp⁻ + e⁻", "eV": {"ωB97M-V": 8.1, "PBE0-D3(BJ)": 8.23, "r²SCAN-D4": 9.01, "B2GP-PLYP-D3(BJ)": 9.44}, "agreement": "They agree on its sign, and span 1.34 eV (17% of ωB97M-V's).", "of_which_eV": {"zero-point": -0.23, "spin–orbit": 0.0}}]}, {"parts": [{"species": "Co(MeCp)", "name": "(methylcyclopentadienyl)cobalt", "spins": {"Co(MeCp)": "triplet", "Co(MeCp)⁺": "quartet", "Co(MeCp)⁻": "quartet"}, "in_ωB97M-V_eV": {"adiabatic ionisation energy": 6.55, "adiabatic electron affinity": 0.64}}, {"species": "chd", "name": "1,3-cyclohexadiene", "spins": {"chd": "singlet", "chd⁺": "doublet"}, "in_ωB97M-V_eV": {"adiabatic ionisation energy": 7.93}, "notes": ["No form of chd⁻ was found that holds its electron and lies less than 1 eV above chd, in ωB97X-D3(BJ) and without zero-point energy."]}], "thresholds": [{"bond dissociation energy at 0 K": "Co(MeCp)(chd) → Co(MeCp) + chd", "eV": {"ωB97M-V": 2.34, "PBE0-D3(BJ)": 2.51, "r²SCAN-D4": 3.34, "B2GP-PLYP-D3(BJ)": 3.67}, "agreement": "They agree on its sign, and span 1.33 eV (57% of ωB97M-V's).", "of_which_eV": {"zero-point": -0.14, "spin–orbit": 0.0}}, {"dissociative ionisation": "e⁻ + Co(MeCp)(chd) → Co(MeCp)⁺ + chd + 2 e⁻", "eV": {"ωB97M-V": 8.89, "PBE0-D3(BJ)": 8.94, "r²SCAN-D4": 9.84, "B2GP-PLYP-D3(BJ)": 10.55}, "agreement": "They agree on its sign, and span 1.66 eV (19% of ωB97M-V's).", "of_which_eV": {"zero-point": -0.12, "spin–orbit": -0.01}, "dissociation_energy_of_Co(MeCp)(chd)⁺_into_these_in_ωB97M-V_eV": 2.74}, {"dissociative ionisation": "e⁻ + Co(MeCp)(chd) → Co(MeCp) + chd⁺ + 2 e⁻", "eV": {"ωB97M-V": 10.27, "PBE0-D3(BJ)": 10.31, "r²SCAN-D4": 11.06, "B2GP-PLYP-D3(BJ)": 11.68}, "agreement": "They agree on its sign, and span 1.41 eV (14% of ωB97M-V's).", "of_which_eV": {"zero-point": -0.17, "spin–orbit": 0.0}, "dissociation_energy_of_Co(MeCp)(chd)⁺_into_these_in_ωB97M-V_eV": 4.11}, {"dissociative attachment": "e⁻ + Co(MeCp)(chd) → Co(MeCp)⁻ + chd", "eV": {"ωB97M-V": 1.7, "PBE0-D3(BJ)": 1.72, "r²SCAN-D4": 2.36, "B2GP-PLYP-D3(BJ)": 2.91}, "agreement": "They agree on its sign, and span 1.21 eV (71% of ωB97M-V's).", "of_which_eV": {"zero-point": -0.18, "spin–orbit": 0.0}, "dissociation_energy_of_Co(MeCp)(chd)⁻_into_these_in_ωB97M-V_eV": 1.77}, {"ion pair": "e⁻ + Co(MeCp)(chd) → Co(MeCp)⁻ + chd⁺ + e⁻", "eV": {"ωB97M-V": 9.62, "PBE0-D3(BJ)": 9.52, "r²SCAN-D4": 10.08, "B2GP-PLYP-D3(BJ)": 10.91}, "agreement": "They agree on its sign, and span 1.39 eV (14% of ωB97M-V's).", "of_which_eV": {"zero-point": -0.21, "spin–orbit": 0.0}}]}], "notes": ["In ωB97M-V the lowest dissociative ionisation here is e⁻ + Co(MeCp)(chd) → Co(MeCp)⁺ + chd + 2 e⁻, at 8.89 eV. It's the lowest in the other methods too.", "In ωB97M-V the lowest dissociative attachment here is e⁻ + Co(MeCp)(chd) → Co(MeCp)⁻ + chd, at 1.70 eV. It's the lowest in the other methods too."]}, "structures": [{"species": "Co(MeCp)(chd)", "spin": "singlet", "in_ωB97X-D3(BJ)": {"parts": [{"part": "Co", "count": 1, "Hirshfeld_charge_e": 0.09}, {"part": "MeCp", "count": 1, "distances_Å": {"Co–C": [2.041, 2.043, 2.055, 2.095, 2.098]}, "Hirshfeld_charge_e": -0.01}, {"part": "chd", "count": 1, "distances_Å": {"Co–C": [1.961, 1.961, 1.995, 1.998]}, "Hirshfeld_charge_e": -0.08}], "angles_degrees": {"MeCp–Co–chd": [176]}, "zero_point_energy_eV": 6.532, "atoms_Å": "Co 0.000 0.000 0.000; C 0.814 -1.815 -0.458; C 1.353 -1.336 0.779; C 2.803 -1.087 1.075; C 0.270 -1.194 1.704; C -0.934 -1.559 1.043; C -0.599 -1.930 -0.295; H 1.384 -2.036 -1.360; H 3.349 -0.802 0.164; H 3.275 -1.996 1.485; H 2.925 -0.282 1.815; H 0.361 -0.837 2.730; H -1.937 -1.535 1.467; H -1.307 -2.236 -1.065; C -0.026 1.383 -2.520; C 1.303 1.773 -1.850; C 1.219 1.539 -0.352; C 0.064 1.919 0.395; C -1.169 1.559 -0.225; C -1.012 0.890 -1.475; H -0.459 2.235 -3.076; H 0.134 0.583 -3.260; H 2.132 1.171 -2.257; H 1.560 2.829 -2.055; H 2.175 1.581 0.183; H 0.102 2.283 1.426; H -2.120 1.629 0.309; H -1.906 0.393 -1.871"}}, {"species": "Co(MeCp)(chd)⁺", "spin": "doublet", "⟨S²⟩_in_ωB97M-V": 0.78, "spins_relaxed": ["doublet", "quartet"], "starts_relaxed": {"by the learned potential": 44, "by DFT": 6}, "in_ωB97X-D3(BJ)": {"parts": [{"part": "Co", "count": 1, "Hirshfeld_charge_e": 0.2, "Hirshfeld_spin": 0.93}, {"part": "MeCp", "count": 1, "distances_Å": {"Co–C": [2.048, 2.073, 2.078, 2.113, 2.127]}, "Hirshfeld_charge_e": 0.32, "Hirshfeld_spin": 0.01}, {"part": "chd", "count": 1, "distances_Å": {"Co–C": [2.033, 2.04, 2.059, 2.069]}, "Hirshfeld_charge_e": 0.48, "Hirshfeld_spin": 0.05}], "angles_degrees": {"MeCp–Co–chd": [164]}, "zero_point_energy_eV": 6.542, "atoms_Å": "Co 0.000 0.000 0.000; C 0.819 -1.884 -0.313; C 1.308 -1.328 0.907; C 2.743 -1.100 1.273; C 0.171 -1.144 1.785; C -0.989 -1.515 1.090; C -0.598 -1.944 -0.234; H 1.429 -2.145 -1.179; H 3.357 -0.891 0.385; H 3.147 -2.005 1.754; H 2.849 -0.270 1.985; H 0.218 -0.746 2.799; H -2.013 -1.454 1.461; H -1.273 -2.305 -1.011; C -0.170 1.317 -2.303; C 1.192 1.702 -1.667; C 1.174 1.685 -0.150; C 0.018 1.947 0.583; C -1.255 1.608 -0.012; C -1.255 1.033 -1.280; H -0.539 2.133 -2.946; H -0.063 0.444 -2.965; H 1.994 1.040 -2.026; H 1.485 2.720 -1.975; H 2.139 1.762 0.357; H 0.064 2.207 1.643; H -2.156 1.616 0.606; H -2.188 0.602 -1.655"}}, {"species": "Co(MeCp)(chd)⁻", "spin": "doublet", "⟨S²⟩_in_ωB97M-V": 0.89, "spins_relaxed": ["doublet", "quartet"], "electronic_energies_of_other_low_spins_over_this_one_eV": {"quartet": {"ωB97M-V": 0.23, "PBE0-D3(BJ)": 0.21, "r²SCAN-D4": 0.61, "B2GP-PLYP-D3(BJ)": 0.73}}, "starts_relaxed": {"by the learned potential": 40, "by DFT": 6}, "in_ωB97X-D3(BJ)": {"parts": [{"part": "Co", "count": 1, "Hirshfeld_charge_e": 0.07, "Hirshfeld_spin": 1.12}, {"part": "MeCp", "count": 1, "distances_Å": {"Co–C": [2.136, 2.167, 2.223, 2.25, 2.261]}, "Hirshfeld_charge_e": -0.46, "Hirshfeld_spin": 0.08}, {"part": "chd", "count": 1, "distances_Å": {"Co–C": [1.996, 2.027, 2.134, 2.148]}, "Hirshfeld_charge_e": -0.6, "Hirshfeld_spin": -0.2}], "angles_degrees": {"MeCp–Co–chd": [175]}, "zero_point_energy_eV": 6.334, "atoms_Å": "Co 0.000 0.000 0.000; C -0.712 -1.649 1.156; C -0.454 -2.112 -0.176; C -1.477 -2.644 -1.140; C 0.937 -1.973 -0.413; C 1.547 -1.454 0.780; C 0.539 -1.298 1.757; H -1.687 -1.647 1.648; H -2.450 -2.149 -0.991; H -1.629 -3.734 -1.024; H -1.170 -2.456 -2.182; H 1.450 -2.214 -1.347; H 2.606 -1.220 0.906; H 0.672 -0.878 2.755; C -1.711 2.429 0.464; C -2.333 1.594 -0.675; C -1.263 0.876 -1.480; C 0.082 1.320 -1.536; C 0.629 1.867 -0.320; C -0.284 1.988 0.762; H -1.730 3.504 0.175; H -2.330 2.352 1.376; H -3.024 0.839 -0.256; H -2.957 2.251 -1.321; H -1.630 0.285 -2.331; H 0.730 1.095 -2.391; H 1.699 2.089 -0.236; H 0.122 2.304 1.733"}}], "notes_on_the_results": {"doubts": ["The double hybrid lies 1.49 eV outside the other functionals' range for e⁻ + Co(MeCp)(chd) → Co(chd) + MeCp⁺ + 2 e⁻ (and over 0.6 eV for the anion's vertical detachment energy, the adiabatic ionisation energy, the adiabatic electron affinity, the vertical ionisation energy and 6 more thresholds). Either side may be wrong, as where one determinant describes a species badly.", "In the reference determinant of B2GP-PLYP-D3(BJ), Co(MeCp)(chd)⁺ is a mixture of spins (⟨S²⟩ is 1.00, against 0.75 for a pure doublet), which makes B2GP-PLYP-D3(BJ) less sure.", "In the reference determinant of B2GP-PLYP-D3(BJ), Co(MeCp)(chd)⁻ is a mixture of spins (⟨S²⟩ is 1.40, against 0.75 for a pure doublet), which makes B2GP-PLYP-D3(BJ) less sure.", "The methods disagree on the spin of Co(chd): the doublet is lower in B2GP-PLYP-D3(BJ), by up to 0.10 eV. The relaxed Co(chd) is taken as the quartet in every method.", "In the reference determinant of B2GP-PLYP-D3(BJ), Co(chd) is a mixture of spins (⟨S²⟩ is 4.14, against 3.75 for a pure quartet), which makes B2GP-PLYP-D3(BJ) less sure.", "The methods disagree on the spin of Co(chd)⁻: the triplet is lower in ωB97M-V, by up to 0.06 eV. The relaxed Co(chd)⁻ is taken as the quintet in every method.", "The methods disagree on the spin of MeCp⁺: the singlet is lower in ωB97M-V, by up to 0.04 eV. The relaxed MeCp⁺ is taken as the triplet in every method.", "In the reference determinant of B2GP-PLYP-D3(BJ), Co(MeCp)(chd)⁺ at the neutral's structure is a mixture of spins (⟨S²⟩ is 1.50, against 0.75 for a pure doublet), which makes B2GP-PLYP-D3(BJ) less sure."]}, "run_times": ["ωB97X-D3(BJ) relaxations of a neutral species, with its vibrations, and its single points in four functionals and with spin–orbit coupling, and its ions at that structure, its Hartree–Fock orbitals and its dipole in small fields, in PySCF (28 atoms): 1,434 s on 16 vCPUs (AMD EPYC).", "search over the ions' shapes, conformers and spins, with the learned potential OrbMol-v2, 5 runs (13 to 28 atoms): 49 to 391 s each on 4 vCPUs (AMD EPYC).", "ωB97X-D3(BJ) relaxations of a cation, with its vibrations, and its single points in four functionals and with spin–orbit coupling, in PySCF (28 atoms): 6,289 s on 16 vCPUs (AMD EPYC).", "ωB97X-D3(BJ) relaxations of an anion, with its vibrations, and its single points in four functionals and with spin–orbit coupling, in PySCF (28 atoms): 5,932 s on 16 vCPUs (AMD EPYC).", "ωB97X-D3(BJ) relaxations of a neutral species, with its vibrations, and its single points in four functionals and with spin–orbit coupling, and its ions at that structure, its Hartree–Fock orbitals and its dipole in small fields, in PySCF, 2 runs (14 to 15 atoms): 1,432 to 2,059 s each on 8 vCPUs (AMD EPYC, Intel Xeon).", "ωB97X-D3(BJ) relaxations of a cation, with its vibrations, and its single points in four functionals and with spin–orbit coupling, in PySCF, 2 runs (14 to 15 atoms): 1,027 to 1,061 s each on 8 vCPUs (AMD EPYC, Intel Xeon).", "ωB97X-D3(BJ) relaxations of an anion, with its vibrations, and its single points in four functionals and with spin–orbit coupling, in PySCF, 2 runs (14 to 15 atoms): 1,687 to 1,901 s each on 8 vCPUs (Intel Xeon).", "ωB97X-D3(BJ) relaxations of a neutral species, with its vibrations, and its single points in four functionals and with spin–orbit coupling, and its ions at that structure, its Hartree–Fock orbitals and its dipole in small fields, in PySCF, 2 runs (13 to 14 atoms): 356 to 669 s each on 4 vCPUs (AMD EPYC).", "ωB97X-D3(BJ) relaxations of a cation, with its vibrations, and its single points in four functionals and with spin–orbit coupling, in PySCF, 2 runs (13 to 14 atoms): 268 to 481 s each on 4 vCPUs (AMD EPYC).", "ωB97X-D3(BJ) relaxations of an anion, with its vibrations, and its single points in four functionals and with spin–orbit coupling, in PySCF (13 atoms): 534 s on 4 vCPUs (AMD EPYC).", "ωB97X-D3(BJ) relaxations of an anion, in PySCF (14 atoms): 157 s on 4 vCPUs (AMD EPYC)."]}